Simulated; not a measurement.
{"formula": "Ba3MnTa2O9", "space_group": "P-3m1", "property": "band gap", "method": {"name": "HSE06, without phonons or spin–orbit coupling, but for the values that name the coupling", "program": "dft", "known_error": "In our tests on 44 magnetic insulators of 3d metals, HSE06 missed the measured gap, mostly an edge of absorption, by 0.7 eV on average, and was usually too wide."}, "notes": ["Whether the gap is direct is judged in the zone of the magnetic cell, which is twice as large as the crystal's primitive cell and folds its bands.", "Excitations within a partly filled d shell can absorb light far below this gap.", "That is with the moments along c, and is only an estimate, since a magnet's band edges may be other states in the two methods.", "The remaining notes are on the crystal's structure and ground state.", "r²SCAN+U can choose the wrong magnetic order, or give one to a crystal that really has none."], "structure": {"cell": {"a": 5.827, "c": 7.175}, "sites": [["Ba", "1a", 0, 0, 0], ["Ba", "2d", "1/3", "2/3", 0.3375], ["Mn", "1b", 0, 0, 0.5], ["Ta", "2d", "1/3", "2/3", 0.8272], ["O", "3e", 0.5, 0, 0], ["O", "6i", 0.1741, 0.8259, 0.68]], "relaxed_in": "r²SCAN+U (U = 1.7 eV on Mn)", "starting_structure": "a calculated one from the Materials Project"}, "values": {"band_gap_eV": 3.53, "gap_type": "indirect", "least_direct_gap_eV": 3.64, "band_gap_with_spin_orbit_eV": 3.46, "sizes_of_the_largest_moments_within_atomic_spheres_μB": {"Mn": 4.26}}, "ground_state": {"method": "r²SCAN+U", "program": "dft", "energy_above_hull_meV_per_atom": 0, "band_gap_eV": 2.6, "band_gap_with_spin_orbit_eV": 2.52, "magnetic_order": "antiferromagnetic"}, "notes_on_the_results": {"notes": ["The gap with spin–orbit coupling is HSE06's, less the 0.07 eV that the coupling takes from the gap in r²SCAN+U on this structure."]}, "run_times": {"this_property": ["HSE06 single point with band energies (30 atoms, 18 k-points, bands at 8 k-points, spin-polarised): 63 s on 16 vCPUs (AMD EPYC)."]}}